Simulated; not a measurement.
{"material": "amorphous SiO₂/largely crystalline HfO₂ with an oxide layer of 75% Yb and 25% Sr", "family": "dipole layers between amorphous silica and largely crystalline hafnia", "design": {"dopant": "Yb", "codopant": "Sr", "share": 25}, "added_cations_1e14_per_cm2": {"Sr": 1.81, "Yb": 5.44}, "method": "Learned potentials made this structure. NEP89 quenched the two films, and PET-MAD relaxed them, and then, with every mass set to 25 u, melted the middle of the stack at 5000 K, held it at 3200 K for 4.5 ps, cooled it to 1400 K in 9 ps and then to 100 K, and relaxed it. r²SCAN in VASP at 420 eV (PAW, Γ point, dipole correction) then relaxed it for up to 12 steps, towards 0.12 eV/Å. Atoms tagged 0 stayed where the potentials put them, and those tagged 2 moved as one body. A threshold shift is the vacuum step of a blank, which is the same stack with a layer of HfO₂, less this stack's. The learned potential is poor for open 4f shells, so it melted Lu in place of Yb, and only the DFT relaxation tells the two apart. There Yb is trivalent, with its 4f electrons held in the core, so their levels are left out of the gap. Our DFT code has no PAW file of Eu, Gd or Yb with 4f in the core, so VASP calculated these cells. The undoped ones are our DFT code's.", "check_against_measurements": "This method missed its check: for six elements, differences between mean shifts were 0.32 V off, where 0.25 was allowed and predicting no change gives 0.44. That supports a large change's direction, and not its size. The other quantities are unchecked. Measured with Sr alone, in other stacks: the most negative of five caps of unknown dose (Kirsch et al., Applied Physics Letters, 2008), whose shifts were 0.25 to 0.6 V in size (Sivasubramani et al., VLSI Symposium 2007). No measured shift was compared for Yb.", "limits": "There is no silicon channel, gate metal or fixed charge, and the layer was put at the interface by hand. The potentials have no explicit long-range electrostatics. PET-MAD's energies favour large dipoles more than r²SCAN's do, so it probably exaggerates differences between layers. The slab's free faces can set its gap. The melt's height is fixed by an assumed volume for each oxide, which the added thickness mostly repeats.", "note": "This is one small glass. Its step scatters from glass to glass by 0.6 to 1.2 V, depending on the layer, so only the mean of many is a prediction. A state's shares are of its weight inside VASP's PAW spheres, and another division would give other shares.", "zero_of_the_shifts": "The blank only adds HfO₂ to HfO₂, which should shift nothing, yet its vacuum step lies 0.26 ± 0.05 V from that of the stack with no layer, for an unknown cause. So the zero of these shifts is unsure by about that much, and those from the blank were mostly more negative than the measured ones.", "threshold_shift_of_all_cells_V": {"mean": -0.468, "standard_error": 0.078, "cells": 127, "mean_from_the_stack_with_no_layer": -0.205}, "r2SCAN": {"vacuum_step_hafnia_less_silica_eV": -0.465, "slab_gap_eV": 4.381, "highest_filled_state_shares": {"O": 0.92, "Si": 0.0, "Hf": 0.03, "Yb": 0.05, "Sr": 0.0}, "lowest_empty_state_shares": {"O": 0.28, "Si": 0.06, "Hf": 0.43, "Yb": 0.2, "Sr": 0.02}, "threshold_shift_V": -1.462, "largest_force_left_eV_per_angstrom": 0.113, "dopants": {"Sr": {"effective_coordination_number": 5.58, "oxygen_bond_angstrom": 2.602, "share_of_its_oxygens_on_Si": 0.92, "share_of_its_oxygens_on_Hf": 0.08}, "Yb": {"effective_coordination_number": 5.38, "oxygen_bond_angstrom": 2.216, "share_of_its_oxygens_on_Si": 0.5, "share_of_its_oxygens_on_Hf": 0.54}}, "Si_O_Si_bridges": 40, "oxygens_on_one_Si": 16, "O_O_bonds": 0}, "structure_from_the_learned_potentials": {"cell_angstrom": [10.5, 10.5, 29.0], "elements": "O O O O Si O O Si Si Si O O Si O O O O Si Si O O O O O Si Si O Si O O O O O Si Si Si O Si Si Si Si O O O O O O Si O O O O O O O O O O Si Si Si O O Si O O Si O O O Si O O O O O Hf O O Hf O O O O Hf O O O O O O O Hf O Hf O Hf O O Hf O O Hf Hf Hf Hf O Hf Hf O O Hf O O Hf O O O O O O Hf Hf O Hf O O O O O Hf Hf Hf O O Hf O Hf O O Hf O O O Yb O O Yb Yb O O O O Sr O O Yb O O Yb Sr O Yb", "tags": "1011010000011000100100010110010101111111100011011001010111101110100100012111122221221221111122111222111211122112121221212111211212122222122112221111111111111111111", "positions_angstrom": [[2.452, 5.919, 10.499], [8.428, 9.501, 7.431], [1.343, 2.692, 9.515], [2.671, 5.65, 15.041], [6.46, 1.243, 5.955], [8.971, 8.457, 11.922], [7.334, 5.438, 5.672], [0.918, 10.482, 6.469], [5.293, 10.36, 8.2], [8.407, 6.592, 6.13], [3.147, 2.494, 6.038], [7.8, 2.917, 10.785], [8.676, 9.297, 10.578], [2.041, 4.934, 6.008], [6.105, 4.55, 7.922], [6.341, 0.931, 7.547], [5.163, 10.325, 9.815], [0.314, 2.493, 8.282], [7.405, 8.448, 8.127], [2.233, 1.895, 11.974], [0.814, 1.424, 7.191], [8.409, 8.034, 5.3], [5.873, 8.886, 7.738], [4.878, 5.512, 9.959], [0.693, 5.272, 6.876], [4.947, 9.543, 11.253], [3.837, 10.332, 12.191], [3.574, 0.929, 6.083], [9.287, 2.164, 8.675], [5.268, 2.967, 9.99], [3.861, 0.274, 7.559], [6.258, 9.325, 12.181], [2.281, 0.068, 5.571], [1.033, 9.466, 9.271], [3.928, 6.416, 10.957], [10.05, 7.09, 12.116], [5.745, 2.393, 18.122], [1.273, 6.65, 9.675], [8.853, 1.833, 10.258], [1.426, 4.863, 15.759], [3.259, 1.148, 13.017], [7.872, 6.982, 7.622], [10.147, 10.115, 5.52], [5.003, 0.852, 5.285], [8.189, 0.367, 10.752], [1.836, 8.171, 9.698], [0.218, 3.897, 7.54], [6.22, 2.997, 11.369], [1.679, 0.227, 10.026], [9.927, 5.966, 6.105], [1.153, 6.205, 8.103], [6.103, 4.287, 12.322], [7.592, 0.254, 5.294], [4.413, 8.008, 10.825], [3.555, 4.084, 8.049], [7.886, 2.528, 14.171], [6.486, 5.733, 14.749], [5.913, 1.624, 12.111], [1.281, 1.627, 10.737], [6.264, 4.364, 6.29], [7.074, 5.845, 16.299], [10.001, 9.431, 9.724], [0.807, 7.541, 12.937], [4.898, 4.13, 8.962], [10.208, 1.748, 11.187], [6.743, 2.852, 5.84], [3.355, 4.049, 6.423], [10.398, 6.605, 10.538], [0.94, 9.397, 7.673], [4.732, 4.597, 5.734], [8.635, 9.6, 5.822], [7.557, 8.465, 9.742], [4.55, 9.427, 21.9], [8.193, 9.541, 17.98], [5.64, 9.492, 18.129], [3.206, 4.076, 19.919], [9.716, 0.65, 18.465], [7.319, 0.681, 23.66], [2.021, 9.425, 21.694], [0.779, 2.427, 23.282], [7.319, 7.683, 23.671], [8.978, 6.002, 12.668], [7.319, 4.176, 23.666], [4.876, 4.181, 23.708], [4.473, 0.678, 18.449], [4.876, 7.675, 23.711], [4.554, 2.429, 21.895], [5.942, 7.533, 19.563], [5.904, 0.682, 19.944], [3.479, 5.905, 18.111], [8.396, 4.034, 20.002], [4.009, 2.459, 13.732], [6.024, 2.428, 23.288], [9.798, 9.427, 21.903], [4.532, 4.115, 18.196], [5.882, 4.255, 19.733], [7.112, 2.424, 19.613], [4.877, 0.68, 23.711], [7.27, 5.936, 21.71], [6.023, 9.427, 23.292], [8.778, 5.944, 18.397], [3.096, 7.683, 20.008], [3.349, 2.016, 15.702], [0.774, 5.928, 23.284], [1.755, 2.404, 19.537], [1.72, 9.319, 19.539], [3.108, 9.456, 18.103], [3.436, 7.677, 22.179], [6.018, 5.928, 23.292], [0.67, 4.175, 19.672], [1.04, 5.325, 17.344], [8.683, 7.679, 22.193], [3.185, 2.35, 17.949], [7.269, 9.429, 21.706], [7.144, 5.834, 19.592], [4.553, 5.93, 21.892], [10.131, 4.181, 23.713], [10.465, 4.876, 15.062], [2.072, 7.681, 23.658], [7.124, 0.177, 15.093], [9.799, 5.931, 21.898], [1.866, 5.787, 19.41], [6.972, 9.433, 19.665], [3.146, 0.715, 20.035], [3.439, 4.179, 22.176], [8.273, 2.116, 17.844], [0.393, 2.194, 17.98], [2.026, 2.43, 21.694], [8.458, 7.879, 20.016], [2.072, 4.174, 23.651], [4.352, 7.764, 18.172], [3.441, 0.678, 22.177], [8.687, 4.18, 22.191], [10.132, 0.679, 23.711], [9.802, 2.431, 21.899], [0.778, 9.425, 23.284], [0.629, 7.448, 19.332], [8.689, 0.679, 22.188], [2.072, 0.676, 23.648], [7.842, 7.317, 16.444], [9.41, 7.836, 18.228], [2.023, 5.934, 21.698], [10.13, 7.676, 23.715], [7.274, 2.433, 21.705], [6.799, 2.169, 16.082], [4.816, 0.783, 16.382], [0.641, 0.601, 19.91], [8.636, 4.496, 14.189], [4.583, 4.664, 14.068], [4.722, 7.937, 16.206], [1.88, 3.3, 15.761], [8.43, 0.677, 20.064], [7.986, 4.46, 16.319], [6.763, 6.791, 12.071], [4.162, 6.211, 12.55], [4.799, 3.575, 16.022], [6.51, 9.082, 16.24], [2.626, 0.536, 14.382], [0.239, 9.462, 17.951], [7.397, 0.666, 13.1], [2.776, 7.93, 14.167], [6.069, 5.675, 17.604], [9.736, 4.06, 17.944]]}, "structure_after_r2SCAN": {"cell_angstrom": [10.5, 10.5, 29.0], "elements": "O O O O Si O O Si Si Si O O Si O O O O Si Si O O O O O Si Si O Si O O O O O Si Si Si O Si Si Si Si O O O O O O Si O O O O O O O O O O Si Si Si O O Si O O Si O O O Si O O O O O Hf O O Hf O O O O Hf O O O O O O O Hf O Hf O Hf O O Hf O O Hf Hf Hf Hf O Hf Hf O O Hf O O Hf O O O O O O Hf Hf O Hf O O O O O Hf Hf Hf O O Hf O Hf O O Hf O O O Yb O O Yb Yb O O O O Sr O O Yb O O Yb Sr O Yb", "tags": "1011010000011000100100010110010101111111100011011001010111101110100100012111122221221221111122111222111211122112121221212111211212122222122112221111111111111111111", "positions_angstrom": [[2.434, 5.82, 10.489], [8.428, 9.501, 7.431], [1.33, 2.683, 9.521], [2.63, 5.286, 14.738], [6.46, 1.243, 5.955], [8.952, 8.353, 11.926], [7.334, 5.438, 5.672], [0.918, 10.482, 6.469], [5.293, 10.36, 8.2], [8.407, 6.592, 6.13], [3.147, 2.494, 6.038], [7.721, 2.794, 10.698], [8.696, 9.145, 10.545], [2.041, 4.934, 6.008], [6.105, 4.55, 7.922], [6.341, 0.931, 7.547], [5.159, 10.244, 9.794], [0.314, 2.493, 8.282], [7.405, 8.448, 8.127], [2.188, 1.793, 11.933], [0.814, 1.424, 7.191], [8.409, 8.034, 5.3], [5.873, 8.886, 7.738], [4.896, 5.445, 9.978], [0.693, 5.272, 6.876], [4.898, 9.384, 11.17], [3.74, 10.135, 12.048], [3.574, 0.929, 6.083], [9.287, 2.164, 8.675], [5.207, 2.854, 9.88], [3.861, 0.274, 7.559], [6.181, 9.074, 12.107], [2.281, 0.068, 5.571], [1.022, 9.383, 9.261], [3.901, 6.326, 10.949], [10.019, 6.947, 12.116], [5.842, 1.737, 17.792], [1.271, 6.593, 9.683], [8.828, 1.754, 10.219], [1.415, 4.491, 15.482], [3.182, 0.921, 12.889], [7.872, 6.982, 7.622], [10.147, 10.115, 5.52], [5.003, 0.852, 5.285], [8.246, 0.233, 10.66], [1.851, 8.111, 9.706], [0.218, 3.897, 7.54], [6.139, 2.742, 11.262], [1.56, 0.192, 9.994], [9.927, 5.966, 6.105], [1.153, 6.205, 8.103], [5.978, 4.013, 12.22], [7.592, 0.254, 5.294], [4.349, 7.891, 10.698], [3.555, 4.084, 8.049], [7.873, 2.097, 13.874], [6.577, 5.218, 14.506], [5.915, 1.319, 11.918], [1.218, 1.595, 10.712], [6.264, 4.364, 6.29], [7.189, 5.244, 16.029], [9.994, 9.199, 9.666], [0.757, 7.391, 12.964], [4.898, 4.13, 8.962], [10.156, 1.743, 11.181], [6.743, 2.852, 5.84], [3.355, 4.049, 6.423], [10.389, 6.518, 10.529], [0.94, 9.397, 7.673], [4.732, 4.597, 5.734], [8.635, 9.6, 5.822], [7.529, 8.371, 9.736], [4.686, 8.7, 21.474], [8.389, 8.805, 17.581], [5.808, 8.813, 17.708], [3.338, 3.409, 19.572], [9.865, -0.078, 18.052], [7.454, -0.046, 23.234], [2.157, 8.699, 21.268], [0.914, 1.701, 22.856], [7.454, 6.957, 23.246], [8.946, 5.828, 12.593], [7.454, 3.45, 23.24], [5.011, 3.455, 23.283], [4.615, -0.027, 18.044], [5.011, 6.949, 23.285], [4.69, 1.703, 21.469], [6.081, 6.881, 19.202], [6.057, -0.032, 19.517], [3.56, 5.223, 17.719], [8.562, 3.302, 19.592], [4.024, 2.152, 13.593], [6.159, 1.701, 22.863], [9.933, 8.7, 21.477], [4.656, 3.474, 17.928], [6.056, 3.582, 19.38], [7.252, 1.716, 19.222], [5.012, -0.047, 23.285], [7.406, 5.21, 21.285], [6.158, 8.7, 22.866], [8.88, 5.244, 18.053], [3.26, 6.982, 19.594], [3.379, 1.613, 15.536], [0.909, 5.201, 22.859], [1.861, 1.704, 19.154], [1.888, 8.634, 19.133], [3.278, 8.721, 17.681], [3.571, 6.951, 21.754], [6.154, 5.202, 22.866], [0.851, 3.51, 19.174], [0.912, 5.101, 16.987], [8.818, 6.953, 21.768], [3.307, 1.679, 17.667], [7.404, 8.702, 21.281], [7.282, 5.18, 19.229], [4.688, 5.203, 21.466], [10.267, 3.455, 23.287], [10.513, 4.296, 14.684], [2.208, 6.954, 23.232], [7.3, -0.317, 14.9], [9.934, 5.205, 21.473], [1.985, 5.167, 19.04], [7.145, 8.734, 19.249], [3.278, -0.032, 19.618], [3.574, 3.452, 21.751], [8.394, 1.424, 17.464], [0.506, 1.49, 17.603], [2.161, 1.704, 21.268], [8.597, 7.161, 19.61], [2.208, 3.448, 23.225], [4.543, 7.053, 17.779], [3.576, -0.049, 21.751], [8.822, 3.453, 21.766], [10.268, -0.047, 23.286], [9.937, 1.705, 21.473], [0.913, 8.699, 22.858], [0.758, 6.815, 19.091], [8.825, -0.048, 21.763], [2.208, -0.051, 23.222], [8.051, 6.657, 16.119], [9.631, 7.079, 17.841], [2.158, 5.208, 21.272], [10.265, 6.949, 23.29], [7.41, 1.707, 21.279], [6.88, 1.648, 15.799], [4.836, 0.255, 16.004], [0.776, -0.113, 19.492], [8.643, 4.046, 13.864], [4.579, 4.358, 13.952], [4.937, 7.283, 15.821], [1.987, 2.99, 15.744], [8.581, -0.042, 19.647], [8.047, 3.828, 16.01], [6.719, 6.508, 11.958], [4.198, 6.1, 12.52], [4.868, 3.105, 15.818], [6.761, 8.442, 15.879], [2.497, 0.282, 14.214], [0.429, 8.742, 17.545], [7.408, 0.278, 12.905], [2.8, 7.674, 14.185], [6.163, 5.118, 17.314], [9.827, 3.368, 17.593]]}, "run_times": ["melt and quench of 2 cells with the learned potential PET-MAD, 64 runs (163 atoms): 2,283 to 5,986 s each on 4 vCPUs (AMD EPYC, Intel Xeon).", "r²SCAN relaxation in VASP, 127 runs (163 atoms): 1,312 to 5,011 s each on 16 vCPUs (AMD EPYC, Intel Xeon).", "HSE06 single point in VASP, 4 runs (163 atoms): 970 to 1,998 s each on 16 vCPUs (AMD EPYC)."]}